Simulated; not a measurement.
{"formula": "Ti2Ni9Sn", "space_group": "P4/mmm", "property": "plasma frequency and Fermi velocity", "method": {"name": "r²SCAN", "program": "The DFT code and BoltzTraP2 26.3.1", "known_error": "In our tests on 28 metals, its plasma frequencies missed the measured ones by 13% in the median and were mostly too high, most of all in the magnets Fe and FeSn, at 1.7 and 2.6 times the measured."}, "notes": ["BoltzTraP2 interpolated the bands from 945 irreducible k-points. The sums over the Fermi surface are at 300 K, without spin–orbit coupling. The plasma frequency is Drude's, unscreened. All electrons are taken to have one mean free path λ, which isn't calculated. Correlations that make electrons heavier are left out."], "values": {"plasma_frequency_eV": 1.96, "rms_fermi_velocity_1e5_m_per_s": 3.44, "resistivity_times_mean_free_path_1e-16_ohm_m2": 47.7, "lowest_plasma_frequency_eV": 1.33, "highest_plasma_frequency_eV": 2.21, "resistivity_times_mean_free_path_along_best_axis_1e-16_ohm_m2": 37.5, "resistivity_times_mean_free_path_along_worst_axis_1e-16_ohm_m2": 104}, "structure": {"cell": {"a": 3.614, "c": 10.812}, "sites": [["Ti", "2g", 0, 0, 0.3368], ["Ni", "1c", 0.5, 0.5, 0], ["Ni", "2e", 0, 0.5, 0.5], ["Ni", "2h", 0.5, 0.5, 0.3366], ["Ni", "4i", 0, 0.5, 0.1759], ["Sn", "1a", 0, 0, 0]], "relaxed_in": "r²SCAN", "starting_structure": "a calculated one from the Alexandria database"}, "ground_state": {"method": "r²SCAN", "program": "dft", "energy_above_hull_meV_per_atom": 4, "magnetic_order": "none"}, "notes_on_the_results": {"notes": ["The plasma frequency is 2.21 eV in the ab plane and 1.33 along c, with a root mean square of 1.96. On their own k-mesh, these sums have 0.15 states per eV and atom at the Fermi level.", "The resistivity times λ is 37.5 × 10⁻¹⁶ Ω m² in the ab plane and 104 along c, with a harmonic mean of 47.7."]}, "run_times": {"this_property": ["r²SCAN single point with band energies (12 atoms, 324 k-points, bands at 60 k-points): 19 s on 4 vCPUs (AMD EPYC).", "r²SCAN single point with band energies, 7 runs (12 atoms, 324 k-points): from 11 s (bands at 156 k-points) to 23 s (bands at 320 k-points) on 16 vCPUs (AMD EPYC), summing to 2.0 min.", "BoltzTraP2, band interpolation and Boltzmann transport, 4 runs (12 atoms): from 3 s (9 bands, 60 irreducible k-points) to 7 s (8 bands, 945 irreducible k-points) on 4 vCPUs (Intel Xeon), summing to 17 s.", "Together these used 34 vCPU-minutes."]}}